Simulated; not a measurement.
{"formula": "C13H9FN2O4", "space_group": "P2_1", "property": "band gap", "method": {"name": "HSE06, without phonons or spin–orbit coupling, but for the values that name the coupling", "program": "dft", "known_error": "In our tests on crystals of molecules or rare-gas atoms, HSE06's gap was 2 to 4.6 eV narrower than our G₀W₀'s and 3.8 narrower than one measured band gap, though 0.3 above one edge of absorption."}, "notes": ["Coordinates of k are in the reciprocal axes of the conventional cell."], "values": {"band_gap_eV": 4.13, "gap_type": "direct", "valence_top_at": "zone-boundary point k = (0, 0, 0.5)", "conduction_bottom_at": "zone-boundary point k = (0, 0, 0.5)", "least_direct_gap_eV": 4.13, "band_gap_with_spin_orbit_eV": 4.13}, "structure": {"cell": {"a": 7.002, "b": 5.089, "c": 15.743, "beta": 100.83}, "sites": [["C", "2a", 0.049, 0, 0.1677], ["C", "2a", 0.1, 0.635, 0.3837], ["C", "2a", 0.1206, 0.6719, 0.8612], ["C", "2a", 0.1452, 0.497, 0.7271], ["C", "2a", 0.1623, 0.7188, 0.2979], ["C", "2a", 0.1648, 0.8246, 0.9348], ["C", "2a", 0.2346, 0.6742, 0.7979], ["C", "2a", 0.3058, 0.992, 0.4585], ["C", "2a", 0.3295, 0.9842, 0.9431], ["C", "2a", 0.37, 0.816, 0.3166], ["C", "2a", 0.3878, 0.0455, 0.379], ["C", "2a", 0.3977, 0.8321, 0.8054], ["C", "2a", 0.4439, 0.9888, 0.8793], ["H", "2a", 0.0758, 0.8231, 0.984], ["H", "2a", 0.1174, 0.7567, 0.5091], ["H", "2a", 0.3094, 0.2159, 0.3479], ["H", "2a", 0.3687, 0.1058, 1.0003], ["H", "2a", 0.4136, 0.8707, 0.2562], ["H", "2a", 0.4633, 0.6564, 0.3461], ["H", "2a", 0.4295, 0.6158, 0.1129], ["H", "2a", 0.4854, 0.8362, 0.7557], ["H", "2a", 0.4605, 0.6005, 0.6003], ["O", "2a", 0.0095, 0.4339, 0.388], ["O", "2a", 0.1814, 0.9489, 0.1309], ["O", "2a", 0.2006, 0.4365, 0.6618], ["O", "2a", 0.3511, 0.1151, 0.5252], ["N", "2a", 0.0281, 0.9028, 0.2494], ["N", "2a", 0.1698, 0.7899, 0.4537], ["F", "2a", 0.1554, 0.4912, 0.2479]], "relaxed_in": "r²SCAN+rVV10", "starting_structure": "a measured one from the Crystallography Open Database"}, "ground_state": {"method": "r²SCAN+rVV10", "program": "dft", "energy_above_hull_meV_per_atom": 237, "band_gap_eV": 2.89, "magnetic_order": "none"}, "notes_on_the_results": {"notes": ["The valence bands are as high at Γ, to within 0.01 eV.", "Spin–orbit coupling doesn't change the gap in r²SCAN on this structure, and so is taken not to change HSE06's."]}, "run_times": {"this_property": ["HSE06 single point with band energies (58 atoms, 18 k-points, bands at 6 k-points): 85 s on 16 vCPUs (Intel Xeon).", "r²SCAN single point, 2 runs (58 atoms): 16 s (18 k-points) and 16 s (80 k-points) on 16 vCPUs.", "r²SCAN single point with band energies, 2 runs (58 atoms, 18 k-points): 14 s (bands at 10 k-points) and 17 s (bands at 51 k-points) on 16 vCPUs.", "r²SCAN+SOC single point with band energies (58 atoms, 18 k-points, with a search for the band edges over many further k-points): 97 s on 16 vCPUs (AMD EPYC).", "Together these used 65 vCPU-minutes.", "Of these, the runs added for a study of the band edges with spin–orbit coupling (methods run: r²SCAN, r²SCAN+SOC) used 43 vCPU-minutes.", "A calculation may also rest on runs that weren't added for it."]}}